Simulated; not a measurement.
{"formula": "Sr2CuO2(CO3)", "space_group": "I4/m", "property": "electric field gradients and quadrupole couplings", "method": {"name": "r²SCAN+U (U = 3 eV on Cu)", "program": "dft", "known_error": "In our tests on 74 crystals, none a known magnet or with a U, 83 quadrupole couplings lay typically 10% from the measured ones, but small ones can be far off, and in four salts with nearly degenerate d orbitals Fe's Mössbauer splittings were mostly 1.6 to 3 times too large."}, "notes": ["The gradients are for atoms at rest. Vzz is the tensor's principal value of largest size. A coupling is the size of eQVzz/h, for the isotope's tabulated quadrupole moment Q (Stone, IAEA, INDC(NDS)-0833, 2021). A site's number counts its element's sites in the structure's order.", "The gradients are those of the magnetic state, whose order, uneven filling of the orbitals or slight distortion can give a site a gradient or an asymmetry that the structure's symmetry forbids. Where it makes a site's atoms differ, the largest is given. An NQR line leaves out the hyperfine field of that order, which would split it.", "The remaining notes are on the crystal's structure and ground state.", "In our tests on ten oxides and oxychlorides of divalent Cu, the gap in r²SCAN with a U missed measured ones by 0.4 eV on average, and was from 1.0 too narrow to 0.4 too wide.", "r²SCAN+U can choose the wrong magnetic order, or give one to a crystal that really has none."], "caution": "Some of these results are doubtful; see the notes after them.", "structure": {"cell": {"a": 7.809, "c": 15.006}, "sites": [["Sr", "4e", 0, 0, 0.1284], ["Sr", "4e", 0, 0, 0.3516], ["Sr", "8g", 0, 0.5, 0.1357], ["Cu", "8f", 0.25, 0.25, 0.25], ["C", "8h", 0.2449, 0.2641, 0], ["O", "8h", 0.0789, 0.2659, 0], ["O", "16i", 0.0001, 0.2499, 0.2394], ["O", "16i", 0.1744, 0.2367, 0.4256]], "relaxed_in": "r²SCAN+U (U = 3 eV on Cu)", "starting_structure": "a calculated one from the Alexandria database"}, "values": {"sites": {"Sr1": {"Vzz_1e21_V_per_m2": -2.3, "asymmetry": 0.0, "isotope": "87Sr", "quadrupole_coupling_size_MHz": 16.9, "highest_NQR_line_MHz": 2.82}, "Sr2": {"Vzz_1e21_V_per_m2": 2.55, "asymmetry": 0.0, "isotope": "87Sr", "quadrupole_coupling_size_MHz": 18.8, "highest_NQR_line_MHz": 3.13}, "Sr3": {"Vzz_1e21_V_per_m2": 5.68, "asymmetry": 0.83, "isotope": "87Sr", "quadrupole_coupling_size_MHz": 41.9, "highest_NQR_line_MHz": 6.57}, "Cu": {"Vzz_1e21_V_per_m2": -7.69, "asymmetry": 0.01, "Vzz_axis": "at 90° to its shortest bond (to O)", "isotope": "63Cu", "quadrupole_coupling_size_MHz": 40.9, "highest_NQR_line_MHz": 20.5}, "C": {"Vzz_1e21_V_per_m2": 3.26, "asymmetry": 0.01}, "O1": {"Vzz_1e21_V_per_m2": -11.8, "asymmetry": 0.94, "isotope": "17O", "quadrupole_coupling_size_MHz": 7.32, "highest_NQR_line_MHz": 1.96}, "O2": {"Vzz_1e21_V_per_m2": 10.4, "asymmetry": 0.42, "isotope": "17O", "quadrupole_coupling_size_MHz": 6.44, "highest_NQR_line_MHz": 1.87}, "O3": {"Vzz_1e21_V_per_m2": 11.9, "asymmetry": 0.95, "isotope": "17O", "quadrupole_coupling_size_MHz": 7.36, "highest_NQR_line_MHz": 1.96}}}, "ground_state": {"method": "r²SCAN+U", "program": "dft", "energy_above_hull_meV_per_atom": 19, "magnetic_order": "antiferromagnetic"}, "notes_on_the_results": {"notes": ["Among the atoms of Cu, Vzz lies along 4 different directions.", "By Löwdin's projections, Cu's d orbitals hold 9.34 electrons, and dxy + dx²−y² − (dxz + dyz)/2 − dz² is −0.55, with z along the axis of Vzz. These counts move charge from anions to cations, so they compare only between sites with like neighbours, and to about 0.03 electron. A positive imbalance makes Vzz more positive, but uneven p orbitals, which aren't counted, often outweigh it.", "Where the asymmetry is near 1, Vzz's sign and axis say little.", "The remaining notes are on the crystal's structure and ground state.", "The electrons with a U may settle in several states, and this is the lowest that a search found in this cell."]}, "run_times": {"this_property": ["r²SCAN+U single point with electric field gradients (36 atoms, 5×5×5 k-mesh, spin-polarised): 94 s on 16 vCPUs (AMD EPYC).", "r²SCAN+U single point (36 atoms, 5×5×5 k-mesh, spin-polarised): 93 s on 16 vCPUs (AMD EPYC).", "Together these used 50 vCPU-minutes."]}}